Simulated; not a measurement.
{"formula": "SrHgSn", "space_group": "P6_3mc", "property": "plasma frequency and Fermi velocity", "method": {"name": "r²SCAN", "program": "The DFT code and BoltzTraP2 26.3.1", "known_error": "In our tests on 28 metals, its plasma frequencies missed the measured ones by 13% in the median and were mostly too high, most of all in the magnets Fe and FeSn, at 1.7 and 2.6 times the measured."}, "notes": ["BoltzTraP2 interpolated the bands from 11661 irreducible k-points. The sums over the Fermi surface are at 300 K, without spin–orbit coupling. The plasma frequency is Drude's, unscreened. All electrons are taken to have one mean free path λ, which isn't calculated. Correlations that make electrons heavier are left out."], "caution": "Some of these results are doubtful; see the notes after them.", "structure": {"cell": {"a": 4.932, "c": 8.345}, "sites": [["Sr", "2a", 0, 0, 0], ["Hg", "2b", "1/3", "2/3", 0.2046], ["Sn", "2b", "1/3", "2/3", 0.7825]], "relaxed_in": "r²SCAN", "starting_structure": "a calculated one from the Materials Project"}, "values": {"plasma_frequency_eV": 1.42, "rms_fermi_velocity_1e5_m_per_s": 5.46, "resistivity_times_mean_free_path_1e-16_ohm_m2": 155, "lowest_plasma_frequency_eV": 1.1, "highest_plasma_frequency_eV": 1.56, "resistivity_times_mean_free_path_along_best_axis_1e-16_ohm_m2": 138, "resistivity_times_mean_free_path_along_worst_axis_1e-16_ohm_m2": 206}, "ground_state": {"method": "r²SCAN", "program": "dft", "energy_above_hull_meV_per_atom": 0, "magnetic_order": "none"}, "notes_on_the_results": {"notes": ["The plasma frequency is 1.56 eV in the ab plane and 1.10 along c, with a root mean square of 1.42. On their own k-mesh, these sums have 0.076 states per eV and atom at the Fermi level.", "The resistivity times λ is 138 × 10⁻¹⁶ Ω m² in the ab plane and 206 along c, with a harmonic mean of 155.", "In this method it has few carriers, whose number rests on a slight overlap of the bands, so these figures are only rough.", "The remaining notes are on the crystal's structure and ground state.", "Learned potentials relaxed some other structures of this formula and put them higher, and DFT didn't calculate them, so one may still be lower."]}, "run_times": {"this_property": ["r²SCAN single point with band energies, 2 runs (6 atoms, 320 k-points): 20 s (bands at 56 k-points) and 25 s (bands at 105 k-points) on 4 vCPUs (AMD EPYC).", "r²SCAN single point with band energies, 15 runs (6 atoms, 320 k-points): from 11 s (bands at 240 k-points) to 92 s (bands at 2,088 k-points) on 16 vCPUs (AMD EPYC), summing to 8.8 min.", "BoltzTraP2, band interpolation and Boltzmann transport, 5 runs (6 atoms, 4 bands): from 3 s (56 irreducible k-points) to 25 s (1,596 irreducible k-points) on 4 vCPUs (AMD EPYC), summing to 43 s.", "BoltzTraP2, band interpolation and Boltzmann transport, 2 runs (6 atoms, 4 bands): 2.9 min (4,176 irreducible k-points) and 17 min (11,661 irreducible k-points) on 32 vCPUs (AMD EPYC).", "Together these used 13 vCPU-hours."]}}